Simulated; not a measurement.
{"formula": "Mg2RhGa8", "space_group": "P4/mmm", "property": "plasma frequency and Fermi velocity", "method": {"name": "r²SCAN", "program": "The DFT code and BoltzTraP2 26.3.1", "known_error": "In our tests on 28 metals, its plasma frequencies missed the measured ones by 13% in the median and were mostly too high, most of all in the magnets Fe and FeSn, at 1.7 and 2.6 times the measured."}, "notes": ["BoltzTraP2 interpolated the bands from 4692 irreducible k-points. The sums over the Fermi surface are at 300 K, without spin–orbit coupling. The plasma frequency is Drude's, unscreened. All electrons are taken to have one mean free path λ, which isn't calculated. Correlations that make electrons heavier are left out."], "values": {"plasma_frequency_eV": 6.79, "rms_fermi_velocity_1e5_m_per_s": 9.54, "resistivity_times_mean_free_path_1e-16_ohm_m2": 10.7, "lowest_plasma_frequency_eV": 5.85, "highest_plasma_frequency_eV": 7.22, "resistivity_times_mean_free_path_along_best_axis_1e-16_ohm_m2": 9.8, "resistivity_times_mean_free_path_along_worst_axis_1e-16_ohm_m2": 13.0}, "structure": {"cell": {"a": 4.148, "c": 11.074}, "sites": [["Mg", "2g", 0, 0, 0.3124], ["Rh", "1a", 0, 0, 0], ["Ga", "2e", 0, 0.5, 0.5], ["Ga", "2h", 0.5, 0.5, 0.305], ["Ga", "4i", 0, 0.5, 0.1292]], "relaxed_in": "r²SCAN", "starting_structure": "a calculated one from the Alexandria database"}, "ground_state": {"method": "r²SCAN", "program": "dft", "energy_above_hull_meV_per_atom": 83, "magnetic_order": "none"}, "notes_on_the_results": {"notes": ["The plasma frequency is 7.22 eV in the ab plane and 5.85 along c, with a root mean square of 6.79. On their own k-mesh, these sums have 0.34 states per eV and atom at the Fermi level.", "The resistivity times λ is 9.80 × 10⁻¹⁶ Ω m² in the ab plane and 13.0 along c, with a harmonic mean of 10.7."]}, "run_times": {"this_property": ["r²SCAN single point with band energies (11 atoms, 256 k-points, bands at 50 k-points): 20 s on 4 vCPUs (AMD EPYC).", "r²SCAN single point with band energies, 12 runs (11 atoms, 256 k-points): from 9 s (bands at 115 k-points) to 41 s (bands at 1,734 k-points) on 16 vCPUs (AMD EPYC), summing to 4.6 min.", "BoltzTraP2, band interpolation and Boltzmann transport, 5 runs (11 atoms): from 19 s (8 bands, 50 irreducible k-points) to 59 s (9 bands, 1,734 irreducible k-points) on 4 vCPUs (AMD EPYC), summing to 2.5 min.", "BoltzTraP2, band interpolation and Boltzmann transport (11 atoms, 9 bands, 4,692 irreducible k-points): 2.1 min on 32 vCPUs (AMD EPYC).", "Together these used 2.5 vCPU-hours."]}}